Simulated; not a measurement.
{"formula": "PtSe2", "space_group": "P-3m1", "property": "relaxed structure and ground state", "method": {"name": "r²SCAN", "program": "VASP 6.6.1", "in_general": "The crystal is relaxed with density functional theory in VASP, a plane-wave PAW code, using r²SCAN, a meta-GGA functional, with spin. DFT starts from a learned potential's guess (PET-MAD or PET-OMat) where that lies near the starting structure, and from the starting structure too where the guess goes far. A few collinear magnetic orders are tried wherever a moment survives, and the relaxation keeps the starting symmetry unless such an order lowers it. All this is at 0 K, for perfectly ordered crystals, without zero-point energy, spin–orbit coupling, a Hubbard U or long-range dispersion forces. VASP gives the energies, forces and stresses, and our own optimiser moves the atoms and the cell, with the stress corrected for the finite cutoff."}, "values": {"volume_Å3_per_atom": 23.27, "density_g_per_cm3": 8.4, "formation_energy_eV_per_atom": -0.459, "cohesive_energy_eV_per_atom": 4.03, "band_gap_eV": 0.56, "least_direct_gap_eV": 0.86, "magnetic_order": "none"}, "structure": {"cell": {"a": 3.715, "c": 5.84}, "sites": [["Pt", "1a", 0, 0, 0], ["Se", "2d", "1/3", "2/3", 0.2246]], "relaxed_in": "r²SCAN", "starting_structure": "a measured one from the Crystallography Open Database", "before_relaxation": {"space_group": "P-3m1", "cell": {"a": 3.731, "c": 5.072}, "sites": [["Pt", "1a", 0, 0, 0], ["Se", "2d", "1/3", "2/3", 0.25]]}}, "measured": ["Measured at an unlisted temperature: a = 3.731 Å and c = 5.072 Å (Zeitschrift für Physikalische Chemie, Abteilung B: Chemie der Elementarprozesse, Aufbau der Materie 2, 349, 1929; COD 1539198). Cells that old were often given in kX units, and so may be 0.2% too short. The relaxed volume is 14.2% larger. In the measured cell, the relaxed fractional coordinates put every atom within 0.13 Å of its measured place."], "notes_on_the_results": {"notes": ["Relaxed PtSe₂: space group P-3m1, 3 atoms in the primitive cell, 23.27 Å³ per atom, 8.40 g/cm³", "Neighbours: Pt has 6 Se at 2.51 Å [PtSe₆ octahedron, angles 85 to 95°]. Se has 3 Pt at 2.51 Å. The shortest Pt–Pt distance is 3.72 Å.", "The strongest bonds, judged by their lengths, form layers, and the shortest contact between those is Se–Se at 3.87 Å.", "Formation energy: −0.459 eV per atom, from fcc Pt (space group Fm-3m) and trigonal Se (space group P3_121).", "Magnetism: no moments survive from a start with parallel spins.", "Band gap (r²SCAN): 0.56 eV, indirect, from a point near k = (0.01, 0.11, 0.05) to a point near k = (0, 0.27, 0.32). The least direct gap is 0.86 eV, at a point near k = (0, 0.25, 0.27). Here k is in the reciprocal axes of the conventional cell."]}, "run_times": {"this_calculation": ["VASP, r²SCAN single point, 2 runs (3 atoms): 30 s (100 k-points, spin-polarised, light settings) and 38 s (384 k-points) on 4 vCPUs (AMD EPYC).", "The learned potential PET-OMat, finite-difference Hessian to precondition DFT's relaxation, 2 runs (3 atoms): 9 to 10 s each on 4 vCPUs (AMD EPYC).", "VASP, r²SCAN relaxation, 2 runs (3 atoms): 99 s (320 k-points, 3 steps) and 1.7 min (144 k-points, 4 steps) on 4 vCPUs (AMD EPYC).", "VASP, r²SCAN single point with band energies (3 atoms, 320 k-points, bands at 337 k-points): 2.2 min on 4 vCPUs (AMD EPYC).", "Together these used 28 vCPU-minutes."]}}